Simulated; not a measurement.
{"formula": "ScNiGa", "space_group": "C2/m", "property": "plasma frequency and Fermi velocity", "method": {"name": "r²SCAN", "program": "The DFT code and BoltzTraP2 26.3.1", "known_error": "In our tests on 28 metals, its plasma frequencies missed the measured ones by 13% in the median and were mostly too high, most of all in the magnets Fe and FeSn, at 1.7 and 2.6 times the measured."}, "notes": ["BoltzTraP2 interpolated the bands from 1675 irreducible k-points. The sums over the Fermi surface are at 300 K, without spin–orbit coupling. The plasma frequency is Drude's, unscreened. All electrons are taken to have one mean free path λ, which isn't calculated. Correlations that make electrons heavier are left out."], "caution": "The crystal's structure or ground state is in some doubt; see the notes after the results.", "values": {"plasma_frequency_eV": 4.37, "rms_fermi_velocity_1e5_m_per_s": 4.4, "resistivity_times_mean_free_path_1e-16_ohm_m2": 12.1, "lowest_plasma_frequency_eV": 3.48, "highest_plasma_frequency_eV": 4.78, "resistivity_times_mean_free_path_along_best_axis_1e-16_ohm_m2": 10.0, "resistivity_times_mean_free_path_along_worst_axis_1e-16_ohm_m2": 18.9}, "structure": {"cell": {"a": 9.3, "b": 4.072, "c": 6.379, "beta": 128.79}, "sites": [["Sc", "4i", 0.0566, 0, 0.3113], ["Ni", "4i", 0.343, 0, 0.3047], ["Ga", "4i", 0.3257, 0, 0.898]], "relaxed_in": "r²SCAN", "starting_structure": "a calculated one from the Materials Project"}, "ground_state": {"method": "r²SCAN", "program": "dft", "energy_above_hull_meV_per_atom": 54, "magnetic_order": "none"}, "notes_on_the_results": {"notes": ["The plasma frequency is 4.78 eV along b, 4.73 at 5° from c and 3.48 at 5° from the normal to the bc plane, with a root mean square of 4.37. On their own k-mesh, these sums have 0.59 states per eV and atom at the Fermi level.", "The resistivity times λ is 10.0 × 10⁻¹⁶ Ω m² at 6° from c, 10.6 along b and 18.9 at 6° from the normal to the bc plane, with a harmonic mean of 12.1.", "The remaining notes are on the crystal's structure and ground state.", "The crystal lies 54 meV per atom above another structure of this formula, one built by analogy with a form of LuNiGa, in space group Pnma."]}, "run_times": {"this_property": ["r²SCAN single point with band energies (6 atoms, 480 k-points, bands at 239 k-points): 31 s on 4 vCPUs (Intel Xeon).", "r²SCAN single point with band energies, 4 runs (6 atoms, 480 k-points): from 12 s (bands at 320 k-points) to 27 s (bands at 1,675 k-points) on 16 vCPUs (Intel Xeon), summing to 67 s.", "BoltzTraP2, band interpolation and Boltzmann transport, 3 runs (6 atoms, 5 bands): from 6 s (239 irreducible k-points) to 16 s (1,675 irreducible k-points) on 4 vCPUs (AMD EPYC), summing to 29 s.", "Together these used 22 vCPU-minutes."]}}